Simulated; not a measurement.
{"formula": "NaCdBr3", "space_group": "R-3", "property": "refractive index and optical absorption", "method": {"name": "r²SCAN+rVV10 by independent particles, moved to HSE06's gap, without excitons, local fields, phonons or spin–orbit coupling", "program": "dft", "known_error": "In our tests on 54 crystals with direct gaps over 1.2 eV, it missed the refractive index measured below the gap by 3% on average, while Abbe numbers were about a quarter too high, and absorption near the edge was often only half the measured."}, "notes": ["The onsets rest on HSE06's gap, which is too narrow in such halides, and leave out excitons, which lower a real edge and so take back part of that error. In our tests on five, that gap lay from 1.5 eV under the measured edge of absorption to 0.3 above it.", "The remaining notes are on the crystal's structure and ground state.", "The gap of a halide in r²SCAN+rVV10 is typically 25 to 35% too narrow, by our tests."], "caution": "Some of these results are doubtful; see the notes after them.", "structure": {"cell": {"a": 7.079, "c": 19.647}, "sites": [["Na", "6c", 0, 0, 0.1497], ["Cd", "6c", 0, 0, 0.341], ["Br", "18f", 0.0117, 0.3632, 0.9194]], "relaxed_in": "r²SCAN+rVV10", "starting_structure": "a calculated one, made by putting other elements into a structure from the Materials Project or the Crystallography Open Database and relaxing it with the learned potential PET-OMat"}, "values": {"refractive_index_at_long_wavelengths": 1.86, "electronic_permittivity": 3.48, "refractive_index_at_589_nm": 1.91, "refractive_index_at_589_nm_by_polarisation": {"across c": 1.91, "along c": 1.9}, "birefringence_at_long_wavelengths": 0.011, "birefringence_at_589_nm": 0.012, "abbe_number": 27, "onset_of_direct_absorption_at_1_per_μm_eV": 4.35, "onset_above_band_gap_eV": 0.16, "onset_of_direct_absorption_at_10_per_μm_eV": 4.99, "direct_absorption_at_589_nm_per_μm": 0, "efficiency_of_an_ideal_solar_cell_0.5_μm_thick_by_direct_absorption_percent": 0.0}, "ground_state": {"method": "r²SCAN+rVV10", "program": "dft", "energy_above_hull_meV_per_atom": 24, "magnetic_order": "none"}, "notes_on_the_results": {"notes": ["Every transition is moved up by 0.60 eV, which makes the least direct gap 4.32 eV, as in HSE06. The band gap in HSE06 is 4.20 eV, and without phonons nothing is absorbed between the two.", "The transition across r²SCAN+rVV10's least direct gap, at Γ, is allowed: its Kane energy 2|p|²/m is 3.66 eV, as a mean over polarisations (5.5 across c and 0.00 along c). That is summed over the 4 transitions within about 0.03 eV of the lowest. Another strong transition lies only 0.06 eV higher, and isn't counted.", "The polarisations' onsets lie close together: their spread, from where one reaches 1 per μm to where all do, is 0.04 eV.", "Up to 11 eV, the mean ε₂, smoothed by 0.1 eV, has peaks of 2.9 at 5.8 eV and 6.9 at 7.7 eV.", "Spin–orbit coupling, which is left out, narrows the least direct gap by 0.15 eV, and may move the onsets by as much."]}, "run_times": {"this_property": ["HSE06 single point with band energies (10 atoms, 25 k-points, bands at 4 k-points): 14 s on 16 vCPUs (Intel Xeon).", "r²SCAN+rVV10 single point with independent-particle optics (10 atoms, 4×4×4 k-mesh, 101 bands, k·p interpolation between the k-points): 44 s on 4 vCPUs (Intel Xeon).", "r²SCAN+rVV10 single point with independent-particle optics (10 atoms, 4×4×4 k-mesh, 1 k-point for the optics, 25 empty bands): 31 s on 4 vCPUs (Intel Xeon).", "Together these used 8.7 vCPU-minutes."]}}